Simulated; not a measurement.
{"formula": "KLuW2O8", "space_group": "C2/c", "property": "the optical frequencies, with the atoms that move in each", "method": {"name": "lattice dynamics at Γ, starting from the crystal as relaxed in rev-vdW-DF2", "program": "VASP 6.6.1", "run_in": "rev-vdW-DF2", "as_run": ["VASP calculated the vibrations at Γ from displacements in rev-vdW-DF2, for the relaxed crystal."], "in_general": "The harmonic frequencies at the zone centre of the primitive cell are calculated in the ground state's own method and magnetic order, for a metal or an insulator. They leave out the longitudinal shift, anharmonicity and the rest of the zone, so they can't show that a crystal is stable. Against 15 or more crystals' measurements, r²SCAN's and HSE06's highest frequency was typically 2 or 3% off, more if soft. Our DFT code gives the force constants, or VASP the forces on displaced atoms, from which our own scripts take them. The scripts impose the crystal's symmetry and the acoustic sum rule, and find the modes."}, "notes": ["VASP calculated the vibrations at Γ from displacements in rev-vdW-DF2, for the relaxed crystal."], "values": {"lowest_optical_vibration_at_Γ_in_cm⁻¹": 61, "highest_vibration_at_Γ_without_the_longitudinal_shift_in_cm⁻¹": 913}, "structure": {"cell": {"a": 10.664, "b": 10.276, "c": 7.495, "beta": 130.81}, "sites": [["K", "4e", 0, 0.2021, 0.25], ["Lu", "4e", 0, 0.7728, 0.25], ["W", "8f", 0.198, 0.5001, 0.2347], ["O", "8f", 0.0218, 0.39, 0.9675], ["O", "8f", 0.1247, 0.0852, 0.6875], ["O", "8f", 0.1921, 0.4242, 0.4465], ["O", "8f", 0.2204, 0.1586, 0.1206]], "relaxed_in": "rev-vdW-DF2", "starting_structure": "a measured one from the Crystallography Open Database"}, "notes_on_the_results": {"notes": ["Optical vibrations at Γ in cm⁻¹, each with the element that has the largest share of its kinetic energy: 61 (56% Lu), 84 (82% W), 96 (50% Lu), 98 (51% W), 102 (41% W), 107 (57% Lu), 109 (51% W), 110 (54% Lu), 113 (83% K), 117 (52% W), 127 (80% K), 128 (49% K), 138 (66% K), 144 (71% W), 152 (69% K), 153 (47% K), 157 (88% O), 168 (80% O), 169 (68% W), 175 (85% O), 184 (46% W), 194 (51% W), 201 (93% O), 215 (44% W), 218 (50% O), 228 (90% O), 230 (90% O), 254 (86% O), 255 (63% O), 275 (90% O), 276 (80% O), 282 (99% O), 286 (96% O), 293 (94% O), 295 (99% O), 306 (91% O), 317 (95% O), 332 (93% O), 336 (94% O), 340 (85% O), 356 (89% O), 362 (94% O), 368 (94% O), 384 (93% O), 392 (88% O), 405 (96% O), 420 (96% O), 424 (99% O), 424 (99% O), 438 (99% O), 453 (88% O), 511 (100% O), 514 (100% O), 590 (92% O), 605 (92% O), 659 (98% O), 666 (98% O), 705 (95% O), 725 (95% O), 747 (93% O), 756 (93% O), 763 (92% O), 764 (92% O), 790 (92% O), 819 (93% O), 858 (99% O), 889 (97% O), 899 (98% O), 913 (97% O). In a polar crystal these are the transverse frequencies.", "Each element's frequency in cm⁻¹, if one of its atoms moved in every primitive cell, all in step, with the other atoms held, as a root mean square over sites and directions: K 132, Lu 137, W 261 and O 509. The root mean square of all the frequencies at Γ, with the three acoustic ones as zero, is 433 cm⁻¹."]}, "run_times": {"this_calculation": ["VASP, rev-vdW-DF2 forces in one displaced cell for Γ phonons, 36 runs (24 atoms, 3×3×3 k-mesh): 4.4 to 11 min each on 16 vCPUs, summing to 3.6 h."]}}